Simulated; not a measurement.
{"formula": "TlInSe2", "space_group": "I4/mcm", "property": "the band gap in LAK, TASK, mTASK or HLE17, semilocal stand-ins for a hybrid", "method": {"name": "a meta-GGA made for gaps, starting from the crystal as relaxed in r²SCAN+rVV10", "program": "VASP 6.6.1", "settings": {"functional": "LAK"}, "run_in": "LAK", "in_general": "Each meta-GGA is self-consistent on the ground state's structure and magnetic order, without spin–orbit coupling. In our tests against measured gaps, mean errors for s–p semiconductors and wide-gap insulators were: TASK +0.1 and −0.5 eV, mTASK +0.4 and +0.5, LAK −0.2 and −2.4, HLE17 −0.3 and −1.7, and r²SCAN −0.6 and −2.5. All were low for oxides with empty d shells, and TASK averaged −0.7 in oxides and fluorides. VASP gives the levels, and our own scripts find the band edges. Any check in GPAW calls Libxc through a wrapper of our own for LAK and HLE17, and makes some of its PAW files afresh."}, "structure": {"cell": {"a": 8.06, "c": 6.859}, "sites": [["Tl", "4a", 0, 0, 0.25], ["In", "4b", 0, 0.5, 0.25], ["Se", "8h", 0.1736, 0.6736, 0]], "relaxed_in": "r²SCAN+rVV10", "starting_structure": "a measured one from the Crystallography Open Database"}, "values": {"band_gap_in_LAK_in_eV": 1.28, "excess_of_the_least_direct_gap_over_the_band_gap_in_LAK_in_eV": 0}, "notes_on_the_results": {"notes": ["Band gap in LAK, by VASP, on the structure that r²SCAN+rVV10 gave: 1.28 eV, direct, at the zone-boundary point k = (1, 0, 0). Here k is in the reciprocal axes of the conventional cell.", "Band gap in r²SCAN+rVV10 itself, by our DFT code in the ground state: 0.92 eV, direct, at the zone-boundary point k = (1, 0, 0)."]}, "run_times": {"this_calculation": ["VASP, LAK ground state and band-edge search (8 atoms, 5×5×5 k-mesh): 4.0 min on 16 vCPUs (Intel Xeon)."]}}